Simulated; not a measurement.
{"molecule": "OsOCl", "what": "The cross section and rate for the ionisation of chlorooxoosmium by electrons, with its polarisability, in the gas", "formula": "ClOOs", "about": "Each species is calculated as one molecule in vacuum, in its lowest form found. Molecules are chosen to fill series, and some have never been made.", "series": ["The ions of MOCl, in the gas", "The ions of OsOₙCl, in the gas", "The ions of OsOClₙ, in the gas"], "method": {"structure": "The lowest form found of the neutral, a doublet, from starts that the learned potential OrbMol-v2 proposed. It was relaxed in ωB97X-D3(BJ), in PySCF.", "cross_section": "The binary-encounter-Bethe (BEB) model of Kim and Rudd (Phys. Rev. A 50, 3954), a formula with no fitted constant, on the binding and kinetic energies of Hartree–Fock orbitals from PySCF 2.15.1. Those are in def2-TZVP. The level with the largest share (85%) of the orbital that ωB97X-D3(BJ)'s ion lacks is moved to ωB97M-V's vertical ionisation energy, as is any that lies above that, and the others keep Hartree–Fock's energies, which are often too deep. The rates depend strongly on those levels, so they're rougher than the peak. It's the total over all the ions that a collision gives, but leaves out excitation followed by autoionisation. Orbitals of like energies are listed together. Atoms beyond Ne have that basis uncontracted, and SBKJC core potentials, after Huo and Kim (Chem. Phys. Lett. 319, 576). Ionisation from those cores is left out.", "on_G₀W₀'s_levels": "The same sum, on ωB97X-D3(BJ)'s orbitals in that basis, with their binding energies from PySCF's G₀W₀ (density-fitted, by analytic continuation), and with no level moved. Each estimates a band of the photoelectron spectrum, without spin–orbit coupling, though beyond about 20 eV a real band often breaks up into satellites. Levels that DFT puts deeper than 40 eV only keep DFT's energies, and are marked so. A level's make-up is Löwdin's, in the free atoms' orbitals. Each spin has levels of its own, which only roughly stand for the ion's multiplets.", "dipole_and_polarisability": "ωB97M-V without its VV10 term, in PySCF, with all electrons in x2c-TZVPPall and diffuse functions. The polarisability is the electronic part alone, from the dipole in small static fields."}, "checks_against_measurements": ["On 1 measured peak cross section of a transition metal's compound, BEB on Hartree–Fock's levels is off by 0.30 Å² (2.0%), but that is too few to judge. BEB on G₀W₀'s levels is off by 9.7%.", "The rates, and the cross sections away from the peak, aren't checked.", "On 23 measured first photoelectron bands of transition metals' compounds (mostly closed shells), G₀W₀ is off by a mean of 0.25 eV (2.6%) and at most 0.7 eV, which passes the limit of 5% that was set beforehand. Their deeper levels aren't checked.", "On 16 measured polarisabilities (of hydrides, halides, three metallocenes and OsO4), ωB97M-V is off by a mean of 0.31 Å³ (3.6%), which passes the limit of 6% that was set beforehand, as do its trends. It had no case like this one, so this counts as unchecked."], "vertical_ionisation_energy_eV": {"ωB97M-V": 9.44, "PBE0-D3(BJ)": 9.31, "r²SCAN-D4": 9.18, "B2GP-PLYP-D3(BJ)": 9.45, "CCSD(T)": 9.38}, "Hartree–Fock_orbitals_[binding_eV,kinetic_eV,electrons]": [[9.7, 39.2, 1], [10.4, 37.3, 1], [11.7, 56.1, 1, "moved to the ionisation energy"], [12.1, 42.2, 1], [12.5, 42.9, 1], [13.4, 24.4, 2], [13.5, 45.9, 1], [13.7, 33.9, 1], [14.7, 35.4, 1], [14.8, 45.8, 1], [15.4, 40.3, 1], [16.1, 45.0, 1], [17.7, 62.2, 1], [18.3, 60.3, 3], [29.9, 16.8, 2], [34.3, 79.3, 1], [37.4, 85.7, 1], [62.8, 57.2, 2], [65.7, 56.1, 3], [66.6, 55.8, 1], [109.9, 42.7, 2], [562.0, 794.6, 2]], "BEB_cross_section_Å²": {"10 eV": 0.0492, "12 eV": 0.378, "15 eV": 1.26, "20 eV": 3.27, "30 eV": 6.12, "50 eV": 8.49, "70 eV": 9.06, "100 eV": 8.95, "200 eV": 7.31, "500 eV": 4.4, "1000 eV": 2.7}, "its_peak": {"eV": 79, "Å²": 9.1}, "BEB_rate_coefficient_for_Maxwellian_electrons_m³_per_s": {"kT = 2 eV": {"value": 2.2e-16, "with_the_methods'_highest_and_lowest_ionisation_energies": [2.2e-16, 2.3e-16]}, "kT = 3 eV": {"value": 1.8e-15, "with_the_methods'_highest_and_lowest_ionisation_energies": [1.8e-15, 1.8e-15]}, "kT = 5 eV": {"value": 1.2e-14, "with_the_methods'_highest_and_lowest_ionisation_energies": [1.2e-14, 1.2e-14]}, "kT = 10 eV": {"value": 6.2e-14, "with_the_methods'_highest_and_lowest_ionisation_energies": [6.2e-14, 6.2e-14]}}, "on_G₀W₀'s_levels": {"G₀W₀_levels_[binding_eV,kinetic_eV,electrons,make-up]": [[9.0, 43.9, 1, "70% Os 5d, 23% Os 6s"], [9.2, 51.9, 1, "88% Os 5d"], [9.3, 37.7, 1, "44% Os 5d, 43% Os 6s"], [9.7, 51.9, 1, "86% Os 5d"], [10.1, 51.4, 1, "74% Os 5d"], [12.8, 29.6, 4, "80% Cl 3p"], [13.3, 40.7, 1, "54% Cl 3p, 37% O 2p"], [13.7, 37.1, 1, "58% Cl 3p, 23% O 2p"], [14.7, 54.0, 2, "62% O 2p, 32% Os 5d"], [15.2, 55.3, 2, "53% O 2p, 32% Os 5d"], [16.0, 54.6, 2, "44% O 2p, 25% Os 5d"], [25.5, 17.2, 2, "90% Cl 3s"], [30.1, 83.3, 2, "80% O 2s"], [57.0, 57.1, 3, "100% Os 5p", "DFT's"], [58.6, 56.3, 2, "98% Os 5p", "DFT's"], [59.6, 56.0, 1, "96% Os 5p", "DFT's"], [98.6, 43.5, 2, "98% Os 5s", "DFT's"], [525.4, 793.9, 2, "100% O 1s", "DFT's"]], "BEB_cross_section_Å²": {"10 eV": 0.178, "12 eV": 0.788, "15 eV": 2.05, "20 eV": 4.53, "30 eV": 7.7, "50 eV": 10.2, "70 eV": 10.7, "100 eV": 10.5, "200 eV": 8.45, "500 eV": 5.03, "1000 eV": 3.07}, "its_peak": {"eV": 74, "Å²": 10.8}, "BEB_rate_coefficient_for_Maxwellian_electrons_m³_per_s": {"kT = 2 eV": 4e-16, "kT = 3 eV": 2.9e-15, "kT = 5 eV": 1.7e-14, "kT = 10 eV": 8e-14}, "agreement": "Its first level, at 9.04 eV, is 4% below ωB97M-V's vertical ionisation energy without its spin–orbit shift. Its peak is 18% above that on Hartree–Fock's levels, and its rate at kT = 3 eV is 60% above theirs."}, "in_ωB97M-V": {"dipole_moment_D": 1.08, "mean_polarisability_Å³": 8.77}, "atoms_in_ωB97X-D3(BJ)_Å": "Os 0.000 0.000 0.000; O -0.556 -1.541 -0.061; Cl 1.647 1.151 0.870", "run_times": ["ωB97X-D3(BJ) relaxations of a neutral species, with its vibrations, and its single points in four functionals and with spin–orbit coupling, and its ions at that structure, its Hartree–Fock orbitals and its dipole in small fields, in PySCF (3 atoms): 748 s on 4 vCPUs (Intel Xeon).", "ωB97X-D3(BJ) single points of a neutral and its cation, with the neutral's Hartree–Fock orbitals and G0W0 levels, in PySCF (3 atoms): 50 s on 4 vCPUs (AMD EPYC)."]}